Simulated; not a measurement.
{"formula": "YOF", "space_group": "P4/nmm", "property": "point defect", "of": {"defect": "O vacancy"}, "method": {"name": "HSE06 supercell at one k-point, with the atoms held where r²SCAN left them after a search in PBEsol, and corrected for its size", "program": "VASP 6.6.1, with our DFT code for the band gap and the permittivities, and pydefect 0.10.1 for the correction", "known_error": "Seven anion vacancies' levels were 0.5 eV from measured ones on average."}, "notes": ["Charges from +2 to −4 were calculated, in a supercell of 60 atoms whose images lie 10.2 Å apart. There, at one mean-value k-point, away from Γ, VASP relaxed 16 defect structures with PBEsol, and then, with r²SCAN, the best at each charge that the defect held. A relaxation stops, often at its first step in the second functional, once it is predicted to gain under 4 meV more in the first or 8 meV in the second, and that gain is counted. One that runs out of steps may have up to 50 meV left. The size correction (after Kumagai and Oba) uses a static permittivity of 9.2 to 15.8 by axis.", "The study in r²SCAN has these doubts. A charge more negative than −2 would be unusual for this defect, and isn't counted. Its last electrons may be trapped on the host's atoms beside it. Whether a charge more negative than −2 is stable isn't known, since that turns on an energy that this method can't give. The hybrid ran only on its structures, so a level beside a charge of −3 isn't settled here either.", "The remaining notes are on the crystal's structure and ground state.", "A real form can lie above another if it is made at high pressure or temperature. DFT can also misrank two forms, as r²SCAN puts rutile above anatase, and hcp Co above bcc.", "The gap in r²SCAN is typically 20 to 30% too narrow, by our tests."], "caution": "Some of these results are doubtful; see the notes after them.", "structure": {"origin_choice": 2, "cell": {"a": 3.833, "c": 5.45}, "sites": [["Y", "2c", 0.25, 0.25, 0.2113], ["O", "2a", 0.75, 0.25, 0], ["F", "2b", 0.75, 0.25, 0.5]], "relaxed_in": "r²SCAN", "starting_structure": "a calculated one from the Materials Project"}, "values": {"host_band_gap_eV": 6.64, "stable_charges": [2, 1, 0, -1, -2], "further_charges_may_be_stable": true, "transition_levels": [{"charges": "+2/+1", "above_valence_band_eV": 4.18, "below_conduction_band_eV": 2.46}, {"charges": "+1/0", "above_valence_band_eV": 4.6, "below_conduction_band_eV": 2.04}, {"charges": "0/-1", "above_valence_band_eV": 6.04, "below_conduction_band_eV": 0.6}, {"charges": "-1/-2", "above_valence_band_eV": 6.19, "below_conduction_band_eV": 0.44}]}, "ground_state": {"method": "r²SCAN", "program": "our DFT code", "energy_above_hull_meV_per_atom": 17, "magnetic_order": "none"}, "notes_on_the_results": {"notes": ["VASP then ran HSE06 on seven of the defect's structures and on the perfect cell, with the atoms held. Those are the states that were stable in r²SCAN or might become so, and the hybrid hasn't tested any other charge. The valence-band top is the perfect cell's highest level, moved by r²SCAN's step from its k-point to the true top, and the gap of 6.6 eV is HSE06's by our DFT code.", "As the Fermi level rises through the gap, the defect's charge seems to go from +2 to +1, then 0, then −1, then −2, then −3. (+2/+1) lies 4.18 eV above the valence-band top and 2.46 eV below the conduction-band bottom. (+1/0) lies 4.60 eV above the valence-band top and 2.04 eV below the conduction-band bottom. (0/−1) lies 6.04 eV above the valence-band top and 0.60 eV below the conduction-band bottom. (−1/−2) lies 6.19 eV above the valence-band top and 0.44 eV below the conduction-band bottom. (−2/−3) isn't settled, and came out 6.58 eV above the valence-band top and 0.05 eV below the conduction-band bottom.", "Counting from the valence-band top, the study from r²SCAN's energies, in the same gap, has (+2/+1) at 4.11 eV; (+1/0) at 4.60 eV; (0/−1) at 5.95 eV; (−1/−2) at 6.14 eV; (−2/−3) at 6.44 eV. Not all of that study's levels are settled.", "At a charge of +2, its 4 nearest Y (at first 2.24 Å away) move about 0.25 Å outwards, its 4 nearest O (at first 2.71 Å away) move about 0.25 Å inwards, and its 2 nearest F (at first 2.73 Å away) move about 0.25 Å inwards. At a charge of +1, with one unpaired electron and 78% of the atoms' spin on four Y, its 4 nearest Y (at first 2.24 Å away) move about 0.1 Å outwards, its 4 nearest O (at first 2.71 Å away) move about 0.1 Å inwards, and its 2 nearest F (at first 2.73 Å away) move about 0.05 Å inwards. At a charge of 0, its 4 nearest Y (at first 2.24 Å away) move by under 0.05 Å on average, its 4 nearest O (at first 2.71 Å away) move about 0.05 Å inwards, and its 2 nearest F (at first 2.73 Å away) move by under 0.05 Å on average. At a charge of −1, with one unpaired electron and 61% of the atoms' spin on three Y, its 4 nearest Y (at first 2.24 Å away) move about 0.05 Å inwards, its 4 nearest O (at first 2.71 Å away) move by under 0.05 Å on average, and its 2 nearest F (at first 2.73 Å away) move about 0.05 Å outwards. At a charge of −2, its 4 nearest Y (at first 2.24 Å away) move about 0.1 Å inwards, its 4 nearest O (at first 2.71 Å away) move by under 0.05 Å on average, and its 2 nearest F (at first 2.73 Å away) move about 0.05 Å outwards.", "That near the conduction-band bottom, and at so high a charge, (−2/−3) may not lie in the gap at all, given the error of the correction for the cell's size.", "The charge −1 is stable by only 0.08 eV, which is within this method's error, so it may not be stable at all. In the study in r²SCAN, the last electron at a charge of −1 and −2 is bound hardly more deeply, if at all, than one that traps itself in the perfect crystal, which gains perhaps 0.66 eV with its self-interaction avoided. So it may belong or pass to the host, and those charges may not be stable. HSE06 often makes so wide a gap too narrow, by a few tenths of an eV or, in the widest, by over 2 eV, so levels may lie further from one edge or both than is given, and one just inside the true gap may be missed.", "The remaining notes are on the crystal's structure and ground state.", "The crystal lies 17 meV per atom above another structure of this formula, a measured one (COD 2106385) in space group R-3m."]}, "run_times": {"this_property": ["Our DFT code, r²SCAN single point (6 atoms, 108 k-points): 4 s on 4 vCPUs (AMD EPYC).", "Our DFT code, HSE06 single point with band energies (6 atoms, 64 k-points, bands at 4 k-points): 15 s on 16 vCPUs (AMD EPYC).", "Our DFT code, r²SCAN single point with band energies (6 atoms, 216 k-points, bands at 4 k-points): 5 s on 4 vCPUs (AMD EPYC).", "Our DFT code, r²SCAN DFPT Γ-point phonons, permittivity and Born charges with their ground state (6 atoms, 108 k-points, 108-point k-mesh for the density and further k-points of its own for the field's response): 17 s on 4 vCPUs (AMD EPYC).", "pydefect, finite-size charge corrections, 26 runs: 2 to 3 s each on 4 vCPUs (AMD EPYC), summing to 56 s.", "Its runs, timed or not, include those on the perfect crystal, and the semilocal search for the defect's structures."]}}